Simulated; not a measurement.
{"formula": "Fr2RbV3F12", "space_group": "R-3", "property": "lattice thermal conductivity", "of": {"temperature_K": 300}, "method": {"name": "harmonic phonons by finite displacements in r²SCAN+U", "program": "Our DFT code for the forces and phonopy 4.13 for the interpolation, with our own scripts for the force constants and sums", "known_error": "In our tests of r²SCAN, 11 of 136 crystals with a measured structure had an imaginary mode, and in 7 crystals whose lowest mode was at 20i to 73i cm⁻¹, VASP's lay within 9 cm⁻¹ of it."}, "notes": ["Wavevectors q are in the reciprocal axes of the conventional cell.", "The vibrations are calculated without spin–orbit coupling, which can shift them with such heavy atoms.", "The remaining notes are on the crystal's structure and ground state.", "Nearly all the compounds of Fr from which the hull is built are copies of like elements' compounds, so a missing competing phase is likelier than usual.", "In our tests on five chlorides and bromides, the gap in r²SCAN with a U was up to 1.5 eV too narrow. We have tested no fluoride, whose gap may be several eV too narrow.", "r²SCAN+U can choose the wrong magnetic order, or give one to a crystal that really has none.", "With a U, an order of the d orbitals can distort a crystal far more than it really does."], "caution": "Some of these results are doubtful; see the notes after them.", "values": {"conductivity_W_per_m_K": null}, "structure": {"cell": {"a": 7.541, "c": 19.19}, "sites": [["Fr", "6c", 0, 0, 0.386], ["Rb", "3a", 0, 0, 0], ["V", "9d", 0.5, 0, 0.5], ["F", "18f", 0.0386, 0.5169, 0.403], ["F", "18f", 0.08, 0.545, 0.8216]], "relaxed_in": "r²SCAN+U (U = 1 eV on V)", "starting_structure": "a guess, made by putting other elements into another crystal's structure, with its cell estimated from like compounds, by learned potentials and a fit to DFT's volumes"}, "ground_state": {"method": "r²SCAN+U", "program": "our DFT code", "energy_above_hull_meV_per_atom": 0, "magnetic_order": "ferromagnetic", "kind_of_order_is_decided_in_this_method": false}, "notes_on_the_results": {"notes": ["No conductivity was calculated, since the Boltzmann equation needs every phonon to be real.", "There are imaginary modes at 2 of the 4 wavevectors that were calculated. The lowest calculated mode is 27i cm⁻¹ at q = (0, 0, 3/2). It has 52% of its kinetic energy on F and 41% on Fr, and moves the atoms mostly perpendicular to c. F moves furthest. So the crystal would distort at 0 K, unless zero-point motion prevents it. Heat can make such a structure stable, which harmonic phonons can't show.", "Its d or f orbitals are ordered, and how its modes split depends on which of their states the search found.", "The remaining notes are on the crystal's structure and ground state.", "The crystal's structure is within 0.1 Å of space group R-3m.", "The crystal's relaxation began in space group R-3m with 18 atoms in the primitive cell, and didn't keep that symmetry.", "The magnetic order is undecided, since the lowest states are too close to rank with confidence."]}, "run_times": {"this_property": ["Our DFT code, r²SCAN+U single point (18 atoms, 4×4×4 k-mesh, spin-polarised): 3.0 min on 4 vCPUs (Intel Xeon).", "Our DFT code, r²SCAN+U single point, 89 runs (spin-polarised): from 53 s (18 atoms, 4×4×4 k-mesh) to 14 min (36 atoms, 32 k-points) on 16 vCPUs, summing to 6.4 h.", "Our DFT code, PBEsol+U single point, 4 runs (18 atoms, spin-polarised): from 18 s (16 k-points, light settings) to 44 s (3×3×3 k-mesh) on 4 vCPUs (Intel Xeon), summing to 1.8 min.", "Our DFT code, PBEsol+U search for the lowest filling of the orbitals, 2 runs (18 atoms, 2×2×2 k-mesh, spin-polarised, light settings): 22 s to 1.9 min each on 4 vCPUs (Intel Xeon).", "Our DFT code, PBEsol+U relaxation, 2 runs (18 atoms, spin-polarised): 20 s (5×5×5 k-mesh, 2 steps) and 40 s (3×3×3 k-mesh, 9 steps) on 16 vCPUs.", "Our DFT code, PBEsol+U single point with band energies, 2 runs (18 atoms, 5×5×5 k-mesh, spin-polarised): 10 s (bands at 42 k-points) and 17 s (bands at 6 k-points) on 16 vCPUs.", "Our DFT code, PBEsol+U DFPT permittivity and Born charges with their ground state (18 atoms, 4×4×4 k-mesh, 4×4×4 k-mesh for the field's response in a reduced basis, spin-polarised): 1.8 min on 16 vCPUs (AMD EPYC).", "phonopy, phonon spectrum and thermal properties from given force constants (18 atoms): 9 s on 4 vCPUs (AMD EPYC).", "phonopy, phonon density of states from given force constants (18 atoms): 5 s on 4 vCPUs (AMD EPYC).", "Together these used 104 vCPU-hours."]}}